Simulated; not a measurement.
{"material": "amorphous SiO₂/largely crystalline HfO₂ with an oxide layer of 50% Ba and 50% P", "family": "dipole layers between amorphous silica and largely crystalline hafnia", "design": {"dopant": "P", "codopant": "Ba", "share": 50}, "added_cations_1e14_per_cm2": {"Ba": 3.63, "P": 3.63}, "method": "Learned potentials made this structure. NEP89 quenched the two films, and PET-MAD relaxed them, and then, with every mass set to 25 u, melted the middle of the stack at 5000 K, held it at 3200 K for 4.5 ps, cooled it to 1400 K in 9 ps and then to 100 K, and relaxed it. r²SCAN at 500 eV (PAW, Γ point, dipole correction) then relaxed it for up to 12 steps, towards 0.12 eV/Å. Atoms tagged 0 stayed where the potentials put them, and those tagged 2 moved as one body. The undoped stacks' and crystalline oxides' values were calculated beforehand in the DFT code, with the same PAW files. A threshold shift is the vacuum step of a blank, which is the same stack with a layer of HfO₂, less this stack's. In trials with P alone, no chain of bonds joined the silica to the hafnia in 3 of 16 cells. The shift of such a cell is that of two separate faces with the oxide between them, and not of a bonded gate stack.", "check_against_measurements": "This method missed its check: for six elements, differences between mean shifts were 0.32 V off, where 0.25 was allowed and predicting no change gives 0.44. That supports a large change's direction, and not its size. The other quantities are unchecked. No measured shift was compared for Ba. No measured shift was compared for P.", "limits": "There is no silicon channel, gate metal or fixed charge, and the layer was put at the interface by hand. The potentials have no explicit long-range electrostatics. PET-MAD's energies favour large dipoles more than r²SCAN's do, so it probably exaggerates differences between layers. The slab's free faces can set its gap. The melt's height is fixed by an assumed volume for each oxide, which the added thickness mostly repeats.", "note": "This is one small glass. Its step scatters from glass to glass by 0.6 to 1.2 V, depending on the layer, so only the mean of many is a prediction. A state's shares are as the DFT code divides it among the atoms, and another division would give other shares.", "zero_of_the_shifts": "The blank only adds HfO₂ to HfO₂, which should shift nothing, yet its vacuum step lies 0.26 ± 0.05 V from that of the stack with no layer, for an unknown cause. So the zero of these shifts is unsure by about that much, and those from the blank were mostly more negative than the measured ones.", "threshold_shift_of_all_cells_V": {"mean": -0.84, "standard_error": 0.082, "cells": 128, "mean_from_the_stack_with_no_layer": -0.575}, "r2SCAN": {"vacuum_step_hafnia_less_silica_eV": -1.262, "slab_gap_eV": 3.983, "highest_filled_state_shares": {"Si": 0.0, "O": 0.93, "Hf": 0.04, "Ba": 0.01, "P": 0.01}, "lowest_empty_state_shares": {"Si": 0.0, "O": 0.39, "Hf": 0.61, "Ba": 0.0, "P": 0.0}, "threshold_shift_V": -0.354, "largest_force_left_eV_per_angstrom": 0.292, "dopants": {"Ba": {"effective_coordination_number": 5.66, "oxygen_bond_angstrom": 2.693, "share_of_its_oxygens_on_Si": 0.26, "share_of_its_oxygens_on_Hf": 0.53}, "P": {"effective_coordination_number": 3.87, "oxygen_bond_angstrom": 1.537, "share_of_its_oxygens_on_Si": 0.25, "share_of_its_oxygens_on_Hf": 0.44}}, "Si_O_Si_bridges": 46, "oxygens_on_one_Si": 5, "O_O_bonds": 0}, "structure_from_the_learned_potentials": {"cell_angstrom": [10.5, 10.5, 30.0], "elements": "Si O Si O O O O O O Si O O O O Si Si O Si O Si O O O O Si O Si Si O O Si O O Si Si Si O O O Si O Si O O O Si Si Si Si O O O O O O O O O O O Si Si O O Si O O Si O O O O Hf O O O O O O O O O O O Hf Hf Hf O Hf O O O O O Hf Hf O O Hf O Hf O O O Hf O O O O Hf Hf O O Hf O O O O Hf Hf O O Hf Hf O O Hf O O Hf O O O Hf Hf O O O Hf O Hf O Hf O O O O Ba O Ba O O O P O O P O O O Ba O P P O Ba", "tags": "1110101011001010111000011000011000001001101011011110011011100010000111001111212221121112122211122121222212112221222121112112111221111221122122221111111111111111111111", "positions_angstrom": [[4.307, 9.839, 11.59], [1.535, 2.364, 10.609], [3.183, 7.388, 12.519], [9.895, 1.526, 6.178], [6.349, 2.754, 12.229], [2.95, 8.216, 5.456], [5.332, 7.9, 18.379], [3.954, 6.67, 8.881], [9.712, 3.139, 11.76], [0.77, 2.977, 11.924], [7.539, 0.433, 5.41], [5.524, 9.154, 5.381], [1.832, 7.252, 11.613], [8.316, 4.594, 7.822], [6.021, 7.789, 11.345], [4.426, 3.384, 8.704], [1.549, 4.363, 12.444], [7.273, 4.384, 9.018], [3.316, 9.077, 12.652], [0.412, 2.685, 6.721], [1.203, 8.597, 7.368], [1.874, 0.763, 8.346], [1.94, 2.366, 6.305], [7.521, 5.707, 9.925], [8.245, 5.906, 11.362], [10.326, 4.081, 6.156], [7.068, 9.426, 5.852], [8.041, 10.284, 8.451], [0.317, 2.795, 8.35], [5.982, 7.939, 9.716], [2.434, 3.471, 13.506], [9.375, 7.399, 7.402], [2.1, 6.208, 6.951], [9.219, 7.242, 5.784], [4.06, 9.236, 6.111], [2.875, 1.327, 7.156], [3.931, 3.263, 12.878], [3.12, 4.274, 8.376], [8.546, 5.795, 5.459], [7.972, 3.0, 11.629], [5.806, 9.294, 11.928], [1.636, 7.568, 6.178], [7.356, 7.142, 11.992], [5.764, 4.244, 8.351], [7.665, 3.171, 10.016], [4.842, 2.462, 11.762], [8.265, 1.59, 6.287], [4.506, 8.193, 9.078], [0.673, 6.845, 10.565], [4.53, 2.997, 10.274], [7.895, 10.159, 10.046], [0.289, 7.352, 5.251], [3.415, 0.221, 6.112], [9.841, 6.208, 11.284], [3.832, 9.275, 10.129], [9.588, 9.929, 8.115], [7.906, 4.617, 12.304], [4.298, 0.921, 11.834], [10.1, 0.854, 10.108], [7.849, 1.303, 7.866], [10.303, 8.498, 8.165], [2.657, 5.803, 8.425], [1.415, 5.877, 9.48], [7.112, 9.356, 7.484], [8.732, 4.411, 6.278], [4.313, 8.902, 7.662], [8.168, 8.371, 5.25], [0.842, 1.626, 9.342], [4.65, 6.964, 11.777], [0.096, 8.096, 9.695], [4.19, 2.051, 7.802], [7.878, 3.098, 5.785], [4.221, 9.85, 18.8], [9.839, 3.596, 19.685], [0.762, 6.06, 21.025], [8.212, 1.309, 11.793], [0.728, 4.3, 24.749], [0.577, 8.645, 20.626], [4.229, 4.3, 24.749], [0.729, 9.549, 24.75], [9.481, 1.891, 22.74], [4.305, 8.487, 20.612], [4.834, 3.025, 15.848], [7.729, 9.548, 24.749], [0.799, 10.106, 19.264], [4.074, 4.733, 19.155], [5.98, 7.209, 20.541], [4.23, 9.549, 24.749], [2.553, 7.458, 20.646], [5.98, 9.866, 22.93], [5.978, 1.893, 22.74], [9.48, 9.866, 22.929], [7.818, 5.943, 21.158], [4.562, 10.146, 16.951], [0.693, 4.996, 19.265], [2.479, 8.398, 24.32], [4.226, 7.109, 24.687], [4.054, 5.943, 21.029], [9.48, 3.149, 24.322], [2.594, 1.785, 16.133], [4.23, 5.734, 23.219], [7.732, 4.299, 24.75], [7.732, 7.107, 24.69], [4.231, 1.859, 24.696], [9.303, 7.427, 20.674], [2.479, 4.618, 22.931], [4.199, 0.691, 21.156], [0.729, 5.656, 17.295], [9.48, 4.613, 22.927], [5.98, 3.148, 24.323], [9.48, 8.398, 24.321], [7.76, 0.66, 21.195], [0.73, 7.107, 24.694], [4.231, 0.487, 23.224], [2.474, 7.144, 22.736], [2.156, 3.796, 20.004], [0.73, 1.858, 24.695], [2.396, 8.672, 18.782], [7.913, 4.684, 19.227], [1.801, 7.301, 17.304], [2.481, 1.896, 22.741], [5.941, 0.33, 19.132], [9.284, 1.802, 20.507], [2.48, 3.15, 24.324], [9.405, 6.186, 19.115], [7.613, 8.332, 20.254], [2.694, 1.989, 20.61], [5.981, 4.616, 22.931], [5.98, 7.142, 22.738], [6.012, 1.607, 20.612], [4.557, 2.967, 20.025], [9.578, 0.569, 19.006], [7.892, 4.527, 17.344], [7.731, 0.484, 23.222], [0.729, 5.736, 23.22], [0.781, 8.15, 15.651], [2.523, 6.206, 18.999], [7.73, 1.857, 24.692], [0.731, 0.486, 23.223], [7.471, 2.847, 19.957], [7.732, 5.733, 23.22], [9.483, 7.141, 22.738], [5.98, 8.399, 24.319], [2.481, 9.87, 22.932], [0.771, 0.995, 20.973], [9.559, 9.672, 11.955], [3.205, 6.631, 13.885], [7.048, 0.156, 16.908], [0.262, 0.049, 16.298], [8.961, 6.116, 15.922], [6.014, 5.443, 19.491], [1.465, 2.149, 13.239], [6.118, 7.282, 16.006], [3.369, 3.056, 16.221], [3.629, 7.622, 16.515], [2.662, 4.002, 15.029], [10.276, 9.141, 16.383], [4.768, 5.643, 17.337], [3.098, 3.761, 17.557], [8.838, 8.831, 16.037], [2.758, 10.142, 15.043], [0.054, 8.594, 17.874], [5.03, 7.122, 17.045], [9.014, 0.204, 11.084], [2.55, 0.692, 19.065], [5.263, 5.201, 14.332]]}, "structure_after_r2SCAN": {"cell_angstrom": [10.5, 10.5, 30.0], "elements": "Si O Si O O O O O O Si O O O O Si Si O Si O Si O O O O Si O Si Si O O Si O O Si Si Si O O O Si O Si O O O Si Si Si Si O O O O O O O O O O O Si Si O O Si O O Si O O O O Hf O O O O O O O O O O O Hf Hf Hf O Hf O O O O O Hf Hf O O Hf O Hf O O O Hf O O O O Hf Hf O O Hf O O O O Hf Hf O O Hf Hf O O Hf O O Hf O O O Hf Hf O O O Hf O Hf O Hf O O O O Ba O Ba O O O P O O P O O O Ba O P P O Ba", "tags": "1110101011001010111000011000011000001001101011011110011011100010000111001111212221121112122211122121222212112221222121112112111221111221122122221111111111111111111111", "positions_angstrom": [[4.34, 9.83, 11.622], [1.584, 2.392, 10.538], [3.22, 7.35, 12.446], [9.895, 1.526, 6.178], [6.347, 2.709, 12.23], [2.95, 8.216, 5.456], [4.319, 8.297, 18.021], [3.954, 6.67, 8.881], [9.71, 3.226, 11.553], [0.759, 3.114, 11.749], [7.539, 0.433, 5.41], [5.524, 9.154, 5.381], [1.858, 7.338, 11.536], [8.316, 4.594, 7.822], [6.059, 7.807, 11.309], [4.426, 3.384, 8.704], [1.56, 4.512, 12.169], [7.262, 4.388, 9.005], [3.379, 9.03, 12.685], [0.412, 2.685, 6.721], [1.203, 8.597, 7.368], [1.874, 0.763, 8.346], [1.94, 2.366, 6.305], [7.52, 5.706, 9.913], [8.256, 5.901, 11.345], [10.326, 4.081, 6.156], [7.068, 9.426, 5.852], [8.041, 10.284, 8.451], [0.317, 2.795, 8.35], [6.017, 7.964, 9.68], [2.4, 3.707, 13.318], [9.375, 7.399, 7.402], [2.1, 6.208, 6.951], [9.219, 7.242, 5.784], [4.06, 9.236, 6.111], [2.875, 1.327, 7.156], [3.915, 3.332, 12.829], [3.12, 4.274, 8.376], [8.546, 5.795, 5.459], [7.956, 3.019, 11.581], [5.855, 9.309, 11.913], [1.636, 7.568, 6.178], [7.395, 7.162, 11.963], [5.764, 4.244, 8.351], [7.595, 3.147, 9.981], [4.832, 2.468, 11.761], [8.265, 1.59, 6.287], [4.516, 8.195, 9.08], [0.68, 6.856, 10.545], [4.534, 2.97, 10.263], [7.934, 10.188, 10.065], [0.289, 7.352, 5.251], [3.415, 0.221, 6.112], [9.849, 6.21, 11.253], [3.872, 9.294, 10.142], [9.588, 9.929, 8.115], [7.889, 4.606, 12.264], [4.277, 0.919, 11.893], [10.146, 0.845, 10.116], [7.849, 1.303, 7.866], [10.303, 8.498, 8.165], [2.657, 5.803, 8.425], [1.406, 5.884, 9.46], [7.112, 9.356, 7.484], [8.732, 4.411, 6.278], [4.313, 8.902, 7.662], [8.168, 8.371, 5.25], [0.855, 1.624, 9.321], [4.683, 6.992, 11.694], [0.081, 8.11, 9.695], [4.19, 2.051, 7.802], [7.878, 3.098, 5.785], [3.293, 10.302, 18.339], [8.859, 4.1, 19.309], [-0.212, 6.553, 20.634], [8.283, 1.352, 11.821], [-0.227, 4.813, 24.36], [-0.365, 9.135, 20.171], [3.274, 4.814, 24.361], [-0.226, 10.062, 24.361], [8.526, 2.404, 22.351], [3.338, 8.988, 20.21], [4.394, 2.965, 15.927], [6.774, 10.061, 24.36], [-0.13, 10.652, 18.775], [3.149, 5.215, 18.857], [5.018, 7.711, 20.171], [3.276, 10.062, 24.361], [1.582, 7.99, 20.258], [5.025, 10.379, 22.541], [5.023, 2.406, 22.352], [8.526, 10.379, 22.54], [6.897, 6.423, 20.764], [3.712, 10.455, 16.502], [-0.264, 5.474, 18.894], [1.524, 8.912, 23.932], [3.271, 7.622, 24.298], [3.102, 6.462, 20.674], [8.525, 3.662, 23.934], [2.016, 1.989, 15.894], [3.275, 6.247, 22.831], [6.777, 4.812, 24.362], [6.777, 7.62, 24.301], [3.276, 2.372, 24.308], [8.369, 7.924, 20.27], [1.524, 5.131, 22.542], [3.254, 1.177, 20.79], [-0.157, 6.104, 16.919], [8.526, 5.126, 22.538], [5.025, 3.662, 23.934], [8.526, 8.911, 23.932], [6.798, 1.167, 20.81], [-0.225, 7.62, 24.305], [3.276, 1.0, 22.835], [1.519, 7.658, 22.347], [1.185, 4.262, 19.568], [-0.224, 2.371, 24.307], [1.443, 9.152, 18.335], [6.948, 5.158, 18.856], [0.936, 7.737, 16.923], [1.526, 2.409, 22.353], [4.93, 0.877, 18.7], [8.327, 2.282, 20.106], [1.525, 3.664, 23.936], [8.431, 6.67, 18.692], [6.659, 8.812, 19.873], [1.763, 2.469, 20.233], [5.026, 5.129, 22.543], [5.026, 7.655, 22.349], [5.05, 2.094, 20.226], [3.608, 3.533, 19.886], [8.593, 1.063, 18.615], [6.872, 5.064, 16.952], [6.776, 0.997, 22.834], [-0.226, 6.249, 22.831], [-0.041, 8.778, 15.322], [1.594, 6.692, 18.636], [6.775, 2.37, 24.303], [-0.224, 0.999, 22.834], [6.506, 3.293, 19.48], [6.777, 6.246, 22.832], [8.528, 7.654, 22.349], [5.025, 8.912, 23.931], [1.526, 10.383, 22.544], [-0.181, 1.494, 20.55], [9.612, 9.732, 11.998], [3.172, 6.413, 13.689], [6.066, 0.938, 16.453], [-0.213, 0.488, 16.533], [7.983, 7.024, 15.954], [5.069, 5.927, 19.156], [1.399, 2.372, 13.12], [5.294, 7.699, 15.74], [2.886, 3.163, 16.094], [2.734, 8.02, 16.059], [2.512, 4.169, 14.866], [9.517, 9.734, 16.16], [3.835, 6.059, 16.965], [2.549, 3.921, 17.368], [8.133, 9.832, 15.604], [1.961, 10.48, 14.498], [-0.993, 8.905, 17.512], [4.107, 7.539, 16.659], [9.054, 0.234, 11.094], [1.66, 1.17, 18.696], [5.157, 5.137, 14.62]]}, "run_times": ["melt and quench of 2 cells with the learned potential PET-MAD, 64 runs (166 atoms): 2,567 to 7,205 s each on 4 vCPUs (AMD EPYC, Intel Xeon).", "r²SCAN relaxation, 128 runs (166 atoms): 124 to 1,775 s each on 16 vCPUs (AMD EPYC, Intel Xeon).", "HSE06 single point, 4 runs (166 atoms): 391 to 830 s each on 16 vCPUs (AMD EPYC)."]}